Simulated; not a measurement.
{"formula": "Tl2CdSiTe4", "space_group": "I-42m", "property": "orbital make-up of the electronic states", "method": {"name": "r²SCAN+rVV10, with Löwdin's projections of the states", "program": "our DFT code", "known_error": "In our tests on 61 crystals, our DFT code and VASP agreed within 0.05 eV on a centre and 1 point on a share nine times in ten, but another choice of orbitals often changes a share by 10 to 60% of itself, and typically moves a centre by 0.1 eV, or by 0.3 for an early metal's d and 0.7 for a metal's p."}, "notes": ["Our DFT code projects the states on free atoms' orbitals, made orthogonal by Löwdin's method, and our own script averages over energy, so counts and shares are approximate.", "A shell's centre is the mean energy of the middle 80% of its filled states, over all its element's atoms, and its marks are the means around their 10% and 90% points. Its count includes its share of the bonds, so a formally empty shell has one too.", "In our tests against measurement (in arXiv:1505.05245 and arXiv:2007.11150), r²SCAN put the d states of Zn and Cd 1.6 to 3.2 eV too high.", "Energies are from the valence-band top, and states are counted down to −17 eV. A shell may have gaps between its marks, so its centre is a mean and needn't be a level. Weight in a distant band can pull a mark far out, and the centre too.", "The shares of the highest filled and the lowest empty state are means over any states that are degenerate with them. Those within 0.3 eV can differ, since a flatter band nearby can outweigh that state.", "The rest of the states lies in shells that aren't named, such as most elements' outer s, or in no orbital, as between the atoms. Most metals' empty p shells aren't projected on, so their neighbours' counts and shares take in part of that weight.", "These states are calculated without spin–orbit coupling, which would split Te 5p and Tl 6p.", "The remaining notes are on the crystal's structure and ground state.", "Without spin–orbit coupling, a narrow gap in r²SCAN+rVV10 of a compound of Sb, Te, Hg or Tl can be too wide as well as too narrow.", "With spin–orbit coupling a gap in r²SCAN+rVV10 is usually too narrow, so it needn't be nearer the real one than the gap without."], "structure": {"cell": {"a": 8.445, "c": 7.063}, "sites": [["Tl", "4c", 0, 0.5, 0], ["Cd", "2a", 0, 0, 0], ["Si", "2b", 0, 0, 0.5], ["Te", "8i", 0.1701, 0.1701, 0.2828]], "relaxed_in": "r²SCAN+rVV10", "starting_structure": "a calculated one, made by putting other elements into a structure from the Materials Project or the Crystallography Open Database and relaxing it with the learned potential PET-OMat"}, "values": {"filled_shells": {"Tl 6s": {"electrons_per_atom": 1.9, "centre_eV": -4.86, "lower_mark_eV": -6.6, "upper_mark_eV": -1.2}, "Tl 6p": {"electrons_per_atom": 1.2, "centre_eV": null, "lower_mark_eV": null, "upper_mark_eV": -1.2}, "Cd 4d": {"electrons_per_atom": 10.0, "centre_eV": -8.55, "lower_mark_eV": -8.8, "upper_mark_eV": -8.5}, "Si 3p": {"electrons_per_atom": 2.5, "centre_eV": null, "lower_mark_eV": null, "upper_mark_eV": -2.2}, "Te 5s": {"electrons_per_atom": 1.8, "centre_eV": -10.74, "lower_mark_eV": -12.2, "upper_mark_eV": -6.0}, "Te 5p": {"electrons_per_atom": 4.4, "centre_eV": -2.16, "lower_mark_eV": -5.3, "upper_mark_eV": -0.7}}, "shares_within_0.3_eV_of_the_valence_band_top_percent": {"Te 5p": 72, "Tl 6s": 24, "Tl 6p": 1, "the rest": 2}, "shares_within_0.3_eV_of_the_conduction_band_bottom_percent": {"Tl 6p": 48, "Te 5p": 22, "Te 5s": 8, "Si 3p": 3, "the rest": 19}, "shares_of_the_highest_filled_state_percent": {"Te 5p": 69, "Tl 6s": 29, "the rest": 3}, "shares_of_the_lowest_empty_state_percent": {"Tl 6p": 63, "Te 5p": 12, "Te 5s": 11, "Si 3p": 3, "the rest": 11}}, "ground_state": {"method": "r²SCAN+rVV10", "program": "our DFT code", "energy_above_hull_meV_per_atom": 0, "magnetic_order": "none"}, "notes_on_the_results": {"notes": ["Part of Tl 6p lies far down, among the s bands, which pull its lower mark down to −11.4 eV, and can pull its centre too, which comes out at −4.07 eV, so neither is given as a value.", "Part of Si 3p lies far down, among the s bands, which pull its lower mark down to −11.1 eV, and can pull its centre too, which comes out at −4.88 eV, so neither is given as a value."]}, "run_times": {"this_property": ["Our DFT code, r²SCAN+rVV10 single point with density of states (8 atoms, 6×6×6 k-mesh, 10×10×10 k-mesh for the density of states): 17 s on 16 vCPUs (AMD EPYC)."]}}